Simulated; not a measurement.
{"formula": "BeGeP2", "space_group": "I-42d", "property": "Seebeck coefficient against doping and temperature", "of": {"carriers": "electrons"}, "method": {"name": "Boltzmann equation at a constant relaxation time, on HSE06's bands with spin–orbit coupling, as our own script fitted them to its levels and r²SCAN's", "program": "The DFT code and BoltzTraP2 26.3.1"}, "notes": ["BoltzTraP2 interpolated the bands from 312 k-points that symmetry leaves distinct, and misses further points near the edges by about 1 meV.", "Each mass is that of one parabolic band with as many electrons and the same conductivity or Seebeck coefficient.", "The values without an axis are for grains of all orientations side by side.", "While one sign of carrier conducts, the coefficient depends on how the relaxation time changes with energy, and not on its length. The second set of values has scattering in proportion to the density of states, which in doped crystals missed measurements by more, nearly always falling short, and sometimes had the wrong sign.", "Doping only moves the Fermi level in the static crystal's bands, which is crude at 10²¹ per cm³. Phonon drag and polarons are left out, and whether the crystal can be so doped or so heated isn't calculated.", "The remaining notes are on the crystal's structure and ground state.", "The gap in r²SCAN is typically 20 to 30% too narrow, by our tests."], "caution": "Some of these results are doubtful; see the notes after them.", "structure": {"cell": {"a": 5.185, "c": 10.399}, "sites": [["Be", "4a", 0, 0, 0], ["Ge", "4b", 0, 0, 0.5], ["P", "8d", 0.2245, 0.25, 0.125]], "relaxed_in": "r²SCAN", "starting_structure": "a calculated one from the Materials Project"}, "values": {"net_doping_per_cm3": [1e+18, 1e+19, 1e+20, 1e+21], "seebeck_coefficient_microvolt_per_K": {"300 K": [-436, -246, -103, -41], "600 K": [-555, -360, -186, -79], "900 K": [-631, -434, -249, -114]}, "seebeck_coefficient_with_scattering_by_density_of_states_microvolt_per_K": {"300 K": [-368, -181, -54, -17], "600 K": [-473, -279, -112, -35], "900 K": [-539, -343, -163, -55]}, "seebeck_coefficient_by_axis_microvolt_per_K": {"a": {"300 K": [-437, -247, -101, -39], "600 K": [-553, -357, -183, -77], "900 K": [-628, -431, -246, -112]}, "c": {"300 K": [-433, -246, -110, -46], "600 K": [-563, -368, -195, -86], "900 K": [-643, -446, -261, -122]}}, "conductivity_over_relaxation_time_1e18_per_ohm_m_s": {"300 K": [0.066, 0.64, 5.7, 51], "600 K": [0.059, 0.58, 5.6, 51], "900 K": [0.055, 0.55, 5.4, 50]}, "conductivity_over_relaxation_time_by_axis_1e18_per_ohm_m_s": {"a": {"300 K": [0.079, 0.77, 6.8, 58], "600 K": [0.07, 0.69, 6.6, 58], "900 K": [0.065, 0.65, 6.3, 58]}, "c": {"300 K": [0.039, 0.38, 3.5, 36], "600 K": [0.036, 0.36, 3.5, 36], "900 K": [0.035, 0.35, 3.5, 36]}}, "undoped_seebeck_coefficient_microvolt_per_K": {"900 K": 105}, "undoped_seebeck_coefficient_with_scattering_by_density_of_states_microvolt_per_K": {"900 K": -125}, "undoped_seebeck_coefficient_by_axis_microvolt_per_K": {"a": {"900 K": 22}, "c": {"900 K": 326}}, "undoped_conductivity_over_relaxation_time_1e18_per_ohm_m_s": {"900 K": 0.00046}, "undoped_conductivity_over_relaxation_time_by_axis_1e18_per_ohm_m_s": {"a": {"900 K": 0.00051}, "c": {"900 K": 0.00038}}, "undoped_carriers_of_each_sign_per_cm3": {"900 K": 3900000000000000.0}, "fermi_level_above_the_conduction_band_bottom_eV": {"300 K": [-0.06, 0.0, 0.1, 0.36], "600 K": [-0.19, -0.07, 0.07, 0.35], "900 K": [-0.35, -0.17, 0.03, 0.33]}, "conductivity_mass_in_electron_masses": {"300 K": [0.43, 0.44, 0.49, 0.56], "600 K": [0.48, 0.48, 0.51, 0.56], "900 K": [0.51, 0.51, 0.52, 0.56]}, "seebeck_mass_in_electron_masses": {"300 K": [0.64, 0.66, 0.8, 1.4], "600 K": [0.81, 0.82, 0.91, 1.4], "900 K": [0.97, 0.98, 1.0, 1.4]}, "highest_power_factor_over_relaxation_time_1e10_W_per_m_K2_s": {"300 K": 8.5, "600 K": 32, "900 K": 66}, "doping_at_that_power_factor_per_cm3": {"300 K": 1e+21, "600 K": 1e+21, "900 K": 1e+21}, "seebeck_coefficient_at_that_power_factor_microvolt_per_K": {"300 K": -41, "600 K": -79, "900 K": -114}, "with_a_coefficient_of_at_least_100_microvolt_per_K": {"highest_power_factor_over_relaxation_time_1e10_W_per_m_K2_s": {"300 K": 6.1, "600 K": 28}, "doping_at_that_power_factor_per_cm3": {"300 K": 1e+20, "600 K": 5e+20}, "seebeck_coefficient_at_that_power_factor_microvolt_per_K": {"300 K": -101, "600 K": -101}}, "gap_of_these_bands_eV": 1.58}, "ground_state": {"method": "r²SCAN", "program": "dft", "energy_above_hull_meV_per_atom": 0, "magnetic_order": "none"}, "notes_on_the_results": {"notes": ["The bands are r²SCAN's, corrected by a fit to HSE06's own levels at 46 k-points. Near the edges the fit misses a point that is left out of it by about 2 meV, on average.", "The bands have a gap of 1.58 eV, against a gap of 1.11 eV in r²SCAN with spin–orbit coupling.", "Within 0.3 eV of their bottom, the conduction bands have minima at a point near k = (0, 0, 0.88) (2 valleys). Here k is in the reciprocal axes of the conventional cell. Valleys with a barrier of under 15 meV between them count as one.", "The undoped values hang on the gap, and the coefficient above all on the assumption that electrons and holes have the same relaxation time. At 900 K the two sets disagree even in its sign, so the bands alone don't settle it. At 900 K they hold only for a perfect crystal, since a real one's defects can outnumber so few carriers. At 300 and 600 K the gap is too wide for the sums to give them.", "The highest power factor is sought among the dopings of 10¹⁷ to 10²¹ per cm³ that give the coefficient the carriers' own sign, and leave the Fermi level within 0.5 eV of the gap. At 300, 600 and 900 K it is still rising at one of those limits. At 300 and 600 K its coefficient is under 100 μV/K in size, so the carriers' own conduction of heat would leave a poor thermoelectric."], "on_the_method": {"known_error": "In our only tests with gaps over 1 eV in r²SCAN, on three oxides and TiCoSb, whose gaps reach 2.2 eV, it fell short of all 14 measured coefficients, typically by a third."}}, "run_times": {"this_property": ["r²SCAN+SOC single point with band energies, 4 runs (8 atoms, 75 k-points): from 11 s (bands at 30 k-points) to 28 s (bands at 163 k-points) on 16 vCPUs (AMD EPYC), summing to 69 s.", "r²SCAN+SOC single point with band energies, 3 runs (8 atoms, 75 k-points): from 12 s (bands at 4 k-points) to 25 s (bands at 5 k-points) on 4 vCPUs, summing to 52 s.", "Gaussian-process model of a hybrid's correction to the bands, 3 runs: 2 s each on 4 vCPUs (Intel Xeon), summing to 6 s.", "HSE06+SOC single point with band energies, 2 runs (8 atoms, 75 k-points, light settings): 2.0 min (bands at 19 k-points) and 2.4 min (bands at 15 k-points) on 16 vCPUs (AMD EPYC).", "BoltzTraP2, band interpolation and Boltzmann transport (8 atoms, 14 bands, 312 irreducible k-points): 18 s on 4 vCPUs (Intel Xeon).", "BoltzTraP2, band interpolation and search for valleys (8 atoms, 14 bands, 312 irreducible k-points): 22 s on 4 vCPUs (Intel Xeon).", "Together these used 95 vCPU-minutes."]}}